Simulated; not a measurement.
{"formula": "Li4Ni3Cr3Te2O16", "space_group": "Cm", "property": "electric field gradients and quadrupole couplings", "method": {"name": "r²SCAN+U (U = 2.4 eV on Ni and 1 eV on Cr)", "program": "our DFT code", "known_error": "In our tests on 74 crystals, none a known magnet or with a U, 83 quadrupole couplings lay typically 10% from the measured ones, but small ones can be far off, and in four salts with nearly degenerate d orbitals Fe's Mössbauer splittings were mostly 1.6 to 3 times too large."}, "notes": ["The gradients are for atoms at rest. Vzz is the tensor's principal value of largest size. A coupling is the size of eQVzz/h, for the isotope's tabulated quadrupole moment Q (Stone, IAEA, INDC(NDS)-0833, 2021). A site's number counts its element's sites in the structure's order.", "Spin–orbit coupling is left out, which can move the gradients at and beside Te. In our tests it moved some heavy elements' by next to nothing, and Bi's in Bi₂Se₃ by over half.", "The gradients are those of the magnetic state, whose order, uneven filling of the orbitals or slight distortion can give a site a gradient or an asymmetry that the structure's symmetry forbids. Where it makes a site's atoms differ, the largest is given. An NQR line leaves out the hyperfine field of that order, which would split it.", "The remaining notes are on the crystal's structure and ground state.", "r²SCAN+U can choose the wrong magnetic order, or give one to a crystal that really has none."], "caution": "Some of these results are doubtful; see the notes after them.", "values": {"sites": {"Li1": {"Vzz_1e21_V_per_m2": -0.12, "asymmetry": 0.17, "Vzz_axis": "at 13° to its shortest bond (to O)", "isotope": "7Li", "quadrupole_coupling_size_MHz": 0.115, "highest_NQR_line_MHz": 0.058}, "Li2": {"Vzz_1e21_V_per_m2": -0.17, "asymmetry": 0.3, "Vzz_axis": "towards a neighbouring O", "isotope": "7Li", "quadrupole_coupling_size_MHz": 0.166, "highest_NQR_line_MHz": 0.084}, "Li3": {"Vzz_1e21_V_per_m2": 0.03}, "Li4": {"Vzz_1e21_V_per_m2": -0.03}, "Ni1": {"Vzz_1e21_V_per_m2": -6.54, "asymmetry": 0.06, "isotope": "61Ni", "quadrupole_coupling_size_MHz": 25.6, "highest_NQR_line_MHz": 12.8}, "Ni2": {"Vzz_1e21_V_per_m2": -7.19, "asymmetry": 0.28, "isotope": "61Ni", "quadrupole_coupling_size_MHz": 28.2, "highest_NQR_line_MHz": 14.3}, "Cr1": {"Vzz_1e21_V_per_m2": -10.3, "asymmetry": 0.49, "isotope": "53Cr", "quadrupole_coupling_size_MHz": 37.3, "highest_NQR_line_MHz": 19.4}, "Cr2": {"Vzz_1e21_V_per_m2": -8.79, "asymmetry": 0.1, "isotope": "53Cr", "quadrupole_coupling_size_MHz": 31.9, "highest_NQR_line_MHz": 16.0}, "Te1": {"Vzz_1e21_V_per_m2": 1.97, "asymmetry": 0.6}, "Te2": {"Vzz_1e21_V_per_m2": -2.8, "asymmetry": 0.21}, "O1": {"Vzz_1e21_V_per_m2": 12.3, "asymmetry": 0.48, "isotope": "17O", "quadrupole_coupling_size_MHz": 7.62, "highest_NQR_line_MHz": 2.19}, "O2": {"Vzz_1e21_V_per_m2": -2.0, "asymmetry": 0.88, "isotope": "17O", "quadrupole_coupling_size_MHz": 1.23, "highest_NQR_line_MHz": 0.333}, "O3": {"Vzz_1e21_V_per_m2": 7.73, "asymmetry": 0.29, "isotope": "17O", "quadrupole_coupling_size_MHz": 4.78, "highest_NQR_line_MHz": 1.41}, "O4": {"Vzz_1e21_V_per_m2": 9.85, "asymmetry": 0.29, "isotope": "17O", "quadrupole_coupling_size_MHz": 6.1, "highest_NQR_line_MHz": 1.8}, "O5": {"Vzz_1e21_V_per_m2": 5.08, "asymmetry": 0.55, "isotope": "17O", "quadrupole_coupling_size_MHz": 3.14, "highest_NQR_line_MHz": 0.897}, "O6": {"Vzz_1e21_V_per_m2": 11.7, "asymmetry": 0.5, "isotope": "17O", "quadrupole_coupling_size_MHz": 7.24, "highest_NQR_line_MHz": 2.08}, "O7": {"Vzz_1e21_V_per_m2": -3.02, "asymmetry": 0.39, "isotope": "17O", "quadrupole_coupling_size_MHz": 1.87, "highest_NQR_line_MHz": 0.545}, "O8": {"Vzz_1e21_V_per_m2": 5.96, "asymmetry": 0.95, "isotope": "17O", "quadrupole_coupling_size_MHz": 3.69, "highest_NQR_line_MHz": 0.983}, "O9": {"Vzz_1e21_V_per_m2": 12.3, "asymmetry": 0.39, "isotope": "17O", "quadrupole_coupling_size_MHz": 7.63, "highest_NQR_line_MHz": 2.22}, "O10": {"Vzz_1e21_V_per_m2": 9.37, "asymmetry": 0.36, "isotope": "17O", "quadrupole_coupling_size_MHz": 5.8, "highest_NQR_line_MHz": 1.7}, "O11": {"Vzz_1e21_V_per_m2": 9.0, "asymmetry": 0.35, "isotope": "17O", "quadrupole_coupling_size_MHz": 5.57, "highest_NQR_line_MHz": 1.63}, "O12": {"Vzz_1e21_V_per_m2": 12.7, "asymmetry": 0.41, "isotope": "17O", "quadrupole_coupling_size_MHz": 7.85, "highest_NQR_line_MHz": 2.28}}}, "structure": {"cell": {"a": 10.144, "b": 5.852, "c": 9.523, "beta": 90.85}, "sites": [["Li", "2a", 0, 0, 0], ["Li", "2a", 0.0029, 0, 0.5049], ["Li", "2a", 0.3352, 0, 0.5811], ["Li", "2a", 0.6672, 0, 0.0795], ["Ni", "2a", 0.1689, 0, 0.2776], ["Ni", "4b", 0.0833, 0.256, 0.7778], ["Cr", "2a", 0.8269, 0, 0.7756], ["Cr", "4b", 0.4125, 0.2452, 0.2768], ["Te", "2a", 0.3291, 0, 0.0046], ["Te", "2a", 0.6636, 0, 0.5064], ["O", "2a", 0.1665, 0, 0.9026], ["O", "2a", 0.3381, 0, 0.3804], ["O", "2a", 0.4795, 0, 0.146], ["O", "2a", 0.5187, 0, 0.637], ["O", "2a", 0.6714, 0, 0.8798], ["O", "2a", 0.8279, 0, 0.3944], ["O", "2a", 0.9938, 0, 0.1867], ["O", "2a", 0.9937, 0, 0.6908], ["O", "4b", 0.0821, 0.2557, 0.3992], ["O", "4b", 0.2455, 0.2814, 0.6379], ["O", "4b", 0.2621, 0.2256, 0.1405], ["O", "4b", 0.4102, 0.2439, 0.8996]], "relaxed_in": "r²SCAN+U (U = 2.4 eV on Ni and 1 eV on Cr)", "starting_structure": "a calculated one from the Materials Project"}, "ground_state": {"method": "r²SCAN+U", "program": "our DFT code", "energy_above_hull_meV_per_atom": 19, "magnetic_order": "ferrimagnetic", "kind_of_order_is_decided_in_this_method": false}, "notes_on_the_results": {"notes": ["The gradient at Ni1 and Ni2 is less sure than the known error says. In our repeats of gradients over 0.3 × 10²¹ V/m² that passed our other checks, our DFT code's and VASP's sizes differed by over a quarter at 17 of 48 sites of Ni and 12 of 44 of Ir, against 4% of all others.", "At Ni1, Ni2, Cr1, Cr2, Te1, Te2, O1, O2, O3, O4, O5, O6, O7, O8, O9, O10, O11 and O12, a coarser mesh of k-points may change the gradient by up to a quarter, or by 0.04 × 10²¹ V/m² where it is small.", "At Li3 the asymmetry comes out as 0.53, with Vzz along c (towards a neighbouring O), and 7Li's coupling and highest NQR line as 0.027 and 0.014 MHz. Only Vzz is given as a value, and it shows only that the gradient is near zero, since in a metal so small a one may be mostly the k-mesh's noise.", "At Li4 the asymmetry comes out as 0.69, with Vzz towards a neighbouring O, and 7Li's coupling and highest NQR line as 0.033 and 0.018 MHz. Only Vzz is given as a value, and it shows only that the gradient is near zero, since in a metal so small a one may be mostly the k-mesh's noise.", "Where the asymmetry is near 1, Vzz's sign and axis say little.", "The remaining notes are on the crystal's structure and ground state.", "The magnetic order is undecided, since the lowest states are too close to rank with confidence.", "The electrons with a U may settle in several states, and this is the lowest that a search found in this cell.", "The ground state's Fermi level lies about 0.5 eV below a gap of about 1.1 eV, with 1 hole between them for every 28 atoms.", "The crystal comes out as a metal with its U, which suits insulators: a U favours moments, and an order of charges or orbitals that would open a gap can be missed."]}, "run_times": {"this_property": ["Our DFT code, r²SCAN+U single point with electric field gradients, 2 runs (28 atoms, spin-polarised): 1.7 min (180 k-points) and 3.5 min (360 k-points) on 16 vCPUs (Intel Xeon)."]}}